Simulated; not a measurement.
{"formula": "AlSiO3", "space_group": "P-31m", "property": "large polarons", "method": {"name": "r²SCAN, by Fröhlich's model and Feynman's solution of it, from the band masses, the Born charges and the vibrations at Γ", "program": "dft", "known_error": "In our tests on six simple semiconductors and halides, the electrons' coupling lay within 20% of the value that follows from measurements in five (listed by Devreese, arXiv:cond-mat/0004497) and was half of it in CuCl (whose measured phonon we took from memory), and holes, edges of d or f bands and compounds of Pb, Bi or Po weren't tested."}, "notes": ["Masses are in electron masses, at the polar phonons' energy from each band edge, and α is the Fröhlich coupling. The model leaves out short-range forces, which can trap a carrier whatever its α.", "The remaining notes are on the crystal's structure and ground state.", "The gap in r²SCAN is typically 20 to 30% too narrow, by our tests."], "structure": {"cell": {"a": 4.712, "c": 5.587}, "sites": [["Al", "2c", "1/3", "2/3", 0], ["Si", "2e", 0, 0, 0.292], ["O", "6k", 0.33, 0, 0.1871]], "relaxed_in": "r²SCAN", "starting_structure": "a calculated one from the Alexandria database"}, "values": {"electron_frohlich_coupling": null, "electron_polaron_binding_meV": null, "electron_polaron_mass_m_e": null, "hole_frohlich_coupling": 2.38, "hole_polaron_binding_meV": 252, "hole_polaron_mass_m_e": 1.8, "mean_longitudinal_polar_phonon_meV": 102}, "ground_state": {"method": "r²SCAN", "program": "dft", "energy_above_hull_meV_per_atom": 82, "magnetic_order": "none"}, "notes_on_the_results": {"notes": ["ε∞ is 2.95 and ε₀ is 6.71, and 1/ε∞ − 1/ε₀, as a mean over directions, is 0.190. The longitudinal polar modes that screen most lie between 61 and 123 meV.", "Electrons, at M: the conductivity mass is 2.6, and α uses ⟨√m⟩² = 3.7. Summed over the polar modes, α is 4.27, and with a mean phonon of 102 meV the length √(ħ/2mω) is 3.2 Å. The polaron is bound by 462 meV, and its mass is 8.9. With the band's anisotropy, the coupling is taken to add to the polaron's mass as α = 4.71 would in a round band. By direction and band, the masses run from about 1.7 to 8.9 or more, so one mass stands for them only roughly. So heavy a carrier, with so short a length, may really be a small polaron, which this model doesn't describe. None of these numbers for the electrons counts as a value, since in r²SCAN another valley at L, or a flat stretch of the band, lies within 0.05 eV of their edge, and the model leaves that out.", "Holes, at A: the conductivity mass is 0.91, and α uses ⟨√m⟩² = 1.2. Summed over the polar modes, α is 2.38, and with a mean phonon of 102 meV the length √(ħ/2mω) is 5.7 Å. That is only a few atomic spacings, so the model's values are rough, and the carrier may well trap itself and hop. The polaron is bound by 252 meV, and its mass is 1.8. With the band's anisotropy, the coupling is taken to add to the polaron's mass as α = 3.11 would in a round band. By direction and band, the masses run from about 0.40 to 2.4 or more, so one mass stands for them only roughly."]}, "run_times": {"this_property": ["r²SCAN DFPT Γ-point phonons, permittivity and Born charges with their ground state (10 atoms, 100 k-points, further k-points of its own for the field's response): 13 s on 16 vCPUs (AMD EPYC).", "r²SCAN single point with band energies, 4 runs (10 atoms, 100 k-points): from 6 s (bands at 18 k-points) to 10 s (bands at 98 k-points) on 4 vCPUs (AMD EPYC), summing to 29 s.", "Together these used 5.4 vCPU-minutes."]}}